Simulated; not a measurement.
{"formula": "H2BOF3·H2O", "space_group": "P2_1/c", "property": "Bader charges", "method": {"name": "r²SCAN+rVV10, with Bader's analysis of the density", "program": "our DFT code", "known_error": "In our tests on over 100 crystals, our DFT code's and VASP's mean charges of an element differed by 0.01 e in the median, and by about 0.3 e at most, in perchlorates, where our DFT code's match a calculation with all the electrons."}, "notes": ["Sites are numbered by element in the order of the structure's list, and are given only where an element's atoms differ by 0.05 e or more.", "A Bader charge is not an oxidation state: in a salt it's usually smaller, and in an alloy it also counts how the atoms share the space.", "Our own script averages the atoms' charges, and gives any maximum of the density on a bond between two like atoms of a non-metal or metalloid to those atoms.", "The remaining notes are on the crystal's structure and ground state.", "In a crystal of molecules, the gap in r²SCAN+rVV10 was typically 35 to 45% narrower than by G₀W₀ in our tests."], "structure": {"cell": {"a": 5.37, "b": 7.137, "c": 8.521, "beta": 89.42}, "sites": [["H", "4e", 0.1081, 0.2115, 0.5141], ["H", "4e", 0.1151, 0.2588, 0.3212], ["H", "4e", 0.3316, 0.0626, 0.6635], ["H", "4e", 0.4005, 0.2256, 0.1622], ["B", "4e", 0.2454, 0.693, 0.5788], ["O", "4e", 0.0084, 0.2187, 0.4138], ["O", "4e", 0.26, 0.1884, 0.667], ["F", "4e", 0.2612, 0.5655, 0.7], ["F", "4e", 0.2798, 0.6114, 0.4322], ["F", "4e", 0.4219, 0.6636, 0.0991]], "relaxed_in": "r²SCAN+rVV10", "starting_structure": "a measured one from the Crystallography Open Database"}, "values": {"mean_charges_e": {"H": 0.67, "B": 2.5, "O": -1.3, "F": -0.86}, "charges_of_unlike_sites_e": {"O1": -1.39, "O2": -1.21}, "mean_basin_volumes_Å3": {"H": 1.5, "B": 1.0, "O": 15.3, "F": 14.7}}, "ground_state": {"method": "r²SCAN+rVV10", "program": "our DFT code", "energy_above_hull_meV_per_atom": 0, "magnetic_order": "none"}, "notes_on_the_results": {"notes": ["The remaining notes are on the crystal's structure and ground state.", "Its volume ends 8% smaller than in the measured structure from which it began. The calculation leaves out thermal and zero-point expansion."]}, "run_times": {"this_property": ["Our DFT code, r²SCAN+rVV10 single point with Bader charges (40 atoms, 120 k-points): 18 s on 16 vCPUs (AMD EPYC)."]}}